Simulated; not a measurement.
{"formula": "Sn2VI6", "space_group": "C2/m", "property": "band gap", "method": {"name": "HSE06, without phonons or spin–orbit coupling, but for the values that name the coupling", "program": "dft", "known_error": "In our tests on 44 magnetic insulators of 3d metals, HSE06 missed the measured gap, mostly an edge of absorption, by 0.7 eV on average, and was usually too wide."}, "notes": ["HSE06 can hold up moments and open a false gap in a compound that is really a metal, as many with one d electron or a mixed valence are.", "That is with the moments along c, and is only an estimate, since a magnet's band edges may be other states in the two methods.", "Coordinates of k are in the reciprocal axes of the conventional cell.", "The remaining notes are on the crystal's structure and ground state.", "r²SCAN+U+rVV10 can choose the wrong magnetic order, or give one to a crystal that really has none."], "caution": "The crystal's structure or ground state is in some doubt; see the notes after the results.", "values": {"band_gap_eV": 2.35, "gap_type": "direct", "valence_top_at": "zone-boundary point k = (1, 0, −0.5)", "conduction_bottom_at": "zone-boundary point k = (1, 0, −0.5)", "least_direct_gap_eV": 2.35, "band_gap_with_spin_orbit_eV": 2.23, "sizes_of_the_largest_moments_within_atomic_spheres_μB": {"V": 2.72}}, "structure": {"cell": {"a": 16.088, "b": 4.306, "c": 10.285, "beta": 103.96}, "sites": [["Sn", "4i", 0.3349, 0, 0.6676], ["V", "2a", 0, 0, 0], ["I", "4i", 0.017, 0, 0.2859], ["I", "4i", 0.3106, 0, 0.3463], ["I", "4i", 0.3748, 0, 0.9799]], "relaxed_in": "r²SCAN+U+rVV10 (U = 1 eV on V)", "starting_structure": "a calculated one from the Alexandria database"}, "ground_state": {"method": "r²SCAN+U+rVV10", "program": "dft", "energy_above_hull_meV_per_atom": 20, "band_gap_eV": 1.95, "band_gap_with_spin_orbit_eV": 1.84, "magnetic_order": "ferromagnetic", "kind_of_order_is_decided_in_this_method": false}, "notes_on_the_results": {"notes": ["Both edges belong to the majority spin.", "The gap with spin–orbit coupling is HSE06's, less the 0.12 eV that the coupling takes from the gap in r²SCAN+U+rVV10 on this structure.", "The remaining notes are on the crystal's structure and ground state.", "The magnetic order is undecided, since the lowest states are too close to rank with confidence.", "The gap depends on the order: in r²SCAN+U+rVV10 and on the same k-points, another state, with opposed spins and no net moment, has a gap that is 0.16 eV wider."]}, "run_times": {"this_property": ["HSE06 single point with band energies (9 atoms, 25 k-points, bands at 8 k-points, spin-polarised): 54 s on 16 vCPUs (Intel Xeon).", "PBEsol+U single point (9 atoms, 10 k-points, spin-polarised): 9 s on 4 vCPUs (Intel Xeon).", "HSE06 single point (9 atoms, 25 k-points, spin-polarised): 17 s on 16 vCPUs (AMD EPYC).", "Together these used 20 vCPU-minutes."]}}